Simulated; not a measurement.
{"formula": "BaCaCu2P2", "space_group": "P-3m1", "property": "relaxed structure and formation energy", "method": {"name": "r²SCAN", "program": "dft", "known_error": "On compounds other than oxides and halides in our tests, it missed measured formation enthalpies by 0.06 eV per atom and volumes by 1.6% on average. Its competing phases and elements may have used any of our builds. Put on one zero, their energies agreed within 0.13 meV per atom in nine of ten, but about one magnetic run in fifty ended in another state."}, "notes": ["A learned potential took the relaxation's first steps, and DFT finished it. No distortion of lower symmetry was looked for, except any that an order of spins or orbitals brings, so the crystal may be unstable against one.", "The hull is built from a list of measured and predicted phases of these elements, in the same method. Most of those were relaxed by a learned potential and then loosely by DFT, which in a few left the potential's cell as it was.", "In our tests the cohesive energies of 22 transition metals missed by 0.4 eV per atom on average, and a compound carries its elements' errors in proportion.", "The states at the Fermi level are averaged over about 0.1 eV.", "The formation energy is relative to bcc Ba, fcc Ca, fcc Cu and black P (measured enthalpies usually start from red P or else from white P, which lies higher).", "Our list of phases has no other structure of this formula, so none was compared."], "values": {"formation_energy_eV_per_atom": -0.936, "energy_above_hull_meV_per_atom": 5, "cohesive_energy_eV_per_atom": 4.05, "band_gap_eV": 0.0, "states_at_fermi_level_per_eV_per_atom": 0.15, "unenhanced_sommerfeld_coefficient_mJ_per_K2_per_mol_of_atoms": 0.36, "density_g_per_cm3": 4.9, "volume_Å3_per_atom": 20.68, "magnetic_order": "none", "dimensions_of_bonding": 3, "is_polar": false, "nearest_neighbours_Å": {"Cu–P": 2.37, "Ca–Cu": 3.04, "Ba–P": 3.33}, "neighbours": {"Ba": "6 P at 3.33 Å [BaP₆ octahedron, angles 76 to 104°]", "Ca": "6 Cu at 3.04 Å and 6 P at 3.05 Å [CaP₆ octahedron, angles 84 to 96°]", "Cu": "3 P at 2.37 Å and 3 Ca at 3.04 Å [CuP₃ trigonal plane]", "P": "3 Cu at 2.37 Å, 3 Ca at 3.05 Å and 3 Ba at 3.33 Å"}, "shortest_distances_of_other_pairs_Å": {"Ba–Cu": 3.34}, "lowest_mixture_of_other_formulas": [{"formula": "BaCuP", "space_group": "P6_3/mmc", "share_of_atoms": 0.5, "formation_energy_eV_per_atom": -0.886, "structure_is_from": "the Materials Project"}, {"formula": "CaCuP", "space_group": "P6_3/mmc", "share_of_atoms": 0.5, "formation_energy_eV_per_atom": -0.997, "structure_is_from": "the Materials Project"}], "energy_above_that_mixture_meV_per_atom": 5}, "structure": {"cell": {"a": 4.097, "c": 8.537}, "sites": [["Ba", "1a", 0, 0, 0], ["Ca", "1b", 0, 0, 0.5], ["Cu", "2d", "1/3", "2/3", 0.2768], ["P", "2d", "1/3", "2/3", 0.7261]], "relaxed_in": "r²SCAN", "before_relaxation": {"source": "a calculated one from the Open Quantum Materials Database", "space_group": "P-3m1", "cell": {"a": 4.125, "c": 8.461}, "sites": [["Ba", "1a", 0, 0, 0], ["Ca", "1b", 0, 0, 0.5], ["Cu", "2d", "1/3", "2/3", 0.2792], ["P", "2d", "1/3", "2/3", 0.7248]]}}, "notes_on_the_results": {"notes": ["Through its 6 P, Ba shares faces with 2 Ca, edges with 6 Ba and 6 Cu, and corners with 12 Ca and 6 Cu. Through its 6 P, Ca shares faces with 2 Ba, edges with 6 Ca and 6 Cu, and corners with 12 Ba and 6 Cu. Through its 3 P, Cu shares edges with 3 Ba and 3 Ca, and corners with 3 Ba, 3 Ca and 6 Cu (Cu–P–Cu 120°).", "The relaxed crystal is itself among the listed phases, one from OQMD.", "No lower state came from starting with parallel spins.", "It has no gap, as the valence and conduction bands overlap, by at least 0.38 eV."]}, "run_times": {"relaxation_and_ground_state": ["The learned potential PET-MAD, first guess at the structure, which DFT may not use (6 atoms): 12 s on 4 vCPUs (AMD EPYC).", "r²SCAN single point, 5 runs (6 atoms): from 4 s (300 k-points, light settings) to 13 s (882 k-points) on 4 vCPUs (AMD EPYC), summing to 44 s.", "r²SCAN relaxation (6 atoms, 405 k-points, 4 steps): 16 s on 4 vCPUs (AMD EPYC).", "r²SCAN single point with band energies, 2 runs (6 atoms, 450 k-points): 9 s (bands at 21 k-points) and 21 s (bands at 202 k-points) on 4 vCPUs (AMD EPYC).", "r²SCAN single point with band energies (6 atoms, 450 k-points, bands at 654 k-points): 16 s on 16 vCPUs (AMD EPYC).", "Together these used 11 vCPU-minutes."]}}